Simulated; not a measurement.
{"formula": "Ti2CBi", "space_group": "Pmmn", "property": "one free layer's structure and bands, and the energy to peel it off the crystal", "method": {"name": "r²SCAN+rVV10", "program": "dft", "known_error": "In our tests its exfoliation energies lay within the wide scatter of measurements for three crystals and 35% under the one measurement for a fourth, and of gapless layers only graphene has been compared, whose work function it put 0.3 eV too low."}, "notes": ["The layer's values leave out spin–orbit coupling.", "The layer was relaxed with about 14 Å of vacuum between its images, keeping its symmetry, and wasn't tested for distortions or unstable vibrations. Its cell is converged to about 0.3% by its stress, with any steps made between relaxations in fixed cells.", "The space group and the ground state are the bulk crystal's, as are the sizes of the errors in the later notes, though their warnings about the method hold for the layer too."], "caution": "Some of these results are doubtful; see the notes after them.", "structure": {"free_layer": {"layer_group_in_its_standard_setting": "pmmn", "cell": {"a": 3.12, "b": 4.242, "gamma": 90.0}, "columns": ["element", "x", "y", "height_Å"], "atoms": [["Ti", 0.25, 0.25, -2.225], ["Ti", 0.75, 0.75, -0.627], ["Ti", 0.25, 0.25, 0.627], ["Ti", 0.75, 0.75, 2.225], ["C", 0.75, 0.25, -0.819], ["C", 0.25, 0.75, 0.819], ["Bi", 0.75, 0.75, -3.751], ["Bi", 0.25, 0.25, 3.751]], "relaxed_in": "r²SCAN+rVV10"}, "bulk_crystal": {"origin_choice": 2, "cell": {"a": 3.12, "b": 4.242, "c": 10.633}, "sites": [["Ti", "2a", 0.25, 0.25, 0.0589], ["Ti", "2a", 0.25, 0.25, 0.7904], ["C", "2b", 0.25, 0.75, 0.0773], ["Bi", "2a", 0.25, 0.25, 0.353]], "relaxed_in": "r²SCAN+rVV10", "starting_structure": "a guess, made by putting other elements into another crystal's structure, and relaxing or resizing it with learned potentials"}}, "values": {"exfoliation_energy_meV_per_Å2": 30.4, "exfoliation_energy_meV_per_atom": 50, "layer_band_gap_eV": 0.0, "layer_states_at_fermi_level_per_eV_per_atom": 0.38, "layer_work_function_eV": 4.15, "layer_magnetic_order": "none", "layer_thickness_between_outermost_nuclei_Å": 7.5, "layer_strain_when_freed_percent": 0.0, "layer_spacing_in_the_crystal_Å": 10.63, "shortest_contact_between_layers_Å": 4.09}, "ground_state": {"method": "r²SCAN+rVV10", "program": "dft", "energy_above_hull_meV_per_atom": 0, "magnetic_order": "none"}, "notes_on_the_results": {"notes": ["The shortest contact between the crystal's layers is Bi–Bi, which may be partly a chemical bond, unlike those in the van der Waals crystals of our tests.", "The remaining notes are on the crystal's structure and ground state.", "The crystal's relaxation moved far from the starting structure.", "The crystal's relaxation began in space group P2_1/m with 8 atoms in the primitive cell, and ended within 0.03 Å of the higher symmetry of space group Pmmn."]}, "run_times": {"this_property": ["r²SCAN+rVV10 single point, 5 runs (8 atoms): from 16 s (234 k-points, spin-polarised, cell with vacuum) to 30 s (1,638 k-points) on 16 vCPUs (AMD EPYC), summing to 1.8 min.", "r²SCAN+rVV10 single point, 2 runs (8 atoms, 234 k-points, cell with vacuum): 14 to 18 s each on 4 vCPUs (AMD EPYC).", "r²SCAN+rVV10 relaxation in a fixed cell, 3 runs (8 atoms, 234 k-points, cell with vacuum): from 11 s (3 steps) to 16 s (4 steps) on 16 vCPUs (AMD EPYC), summing to 39 s.", "r²SCAN+rVV10 single point with band energies (8 atoms, 234 k-points, bands at 174 k-points, cell with vacuum): 17 s on 16 vCPUs (AMD EPYC).", "Together these used 45 vCPU-minutes."]}}